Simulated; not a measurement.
{"property": "core-level binding energies and their shifts (XPS)", "surface": "bare AlN(10-10)", "species": "SiMe2(NMe2)2 (bis(dimethylamino)dimethylsilane), adsorbed whole. 2 of its N are each bonded to 1 Al of the surface.", "structure_from": "r²SCAN+rVV10 in our DFT code relaxed it, after a search with a learned potential. It's the lowest structure found in which the adsorbate stays whole, but the search also met a lower product of a reaction. In that functional it lies at -2.61 eV from the clean slab and the free adsorbate.", "slab": "The slab was cut from the bulk crystal, with 4 bilayers and a bare, relaxed back. The lowest 2 are held. Here its cell has 48 Al, 50 N, Si, 6 C and 18 H in all, on 0.93 nm², which makes 1.08 of the added species per nm².", "definition": "A binding energy is the energy that takes one electron out of that atom's core shell, with the other electrons relaxed and the nuclei held, as in the main line of an X-ray photoelectron spectrum (XPS). It counts from the clean face's vacuum level, with the substrate's own lines held where they are on the clean face, as spectra are aligned in practice. A measured spectrum counts from the sample's Fermi level, and so lies several eV lower, so it's the distances between the lines here, the substrate's included, that compare with one. A shift is this line less the other, so that a positive one is a higher binding energy. Its initial-state part is the change in the depth of the shell's Kohn–Sham level without a hole, and its final-state part is the rest, which is negative where the hole is better screened. Satellites, multiplets and vibrations are left out.", "method": "Plane-wave PAW DFT in VASP 6.6.1, in r²SCAN, HSE06 and PBEsol, all on that one structure, with a cutoff of 450 eV, real-space projectors, Gaussian smearing of 0.05 eV, the Γ point, and the Coulomb kernel cut off across the vacuum. The PAW files are Al_GW, N_GW, Si_GW, C and H. Each energy is the difference of two self-consistent total energies, with and without the hole (ΔSCF). The hole is spherical and has no spin, and the rest of the core is frozen. The runs have no spin. The electron leaves the slab. Our own classical correction turns the thin slab, with a hole in every cell, into a thick solid with one hole. It treats the hole as a charge in a layered dielectric (after Komsa and Pasquarello, Phys. Rev. Lett. 110, 095505, 2013), whose permittivity is the slab's own answer to a field in r²SCAN. With a hole the bands' fillings are held, with few or no empty bands, so VASP's warnings of too few bands and of their order are expected. The energy is minimised until a step gains under 3 meV, or for at most 16 steps (twice, if those still gain over 30), in PBEsol from the ground state's orbitals, and then in each other functional from the last one's. That aims at the state which grows out of the ground state, though where the hole pulls an empty level down, electrons can drift into it. Charges are Bader's, from critic2, and count the hole's own. They're only a rough guide to a shift, since a hole makes its atom's basin swell, and the border between two atoms of one element moves easily. So a species' gain of Bader electrons overstates what the hole draws from the slab, most of all where its atom is bonded to the surface. A bond here is a distance within about 0.4 Å of the sum of two covalent radii.", "scale": "The calculation gives only differences, so each functional is made to match one measured line of each element, which no shift depends on: Si 2p3/2 at 107.1 eV in SiH4 gas (our estimate from the 107.3 eV that Ozaki et al., 2016 give for Si 2p, which we take for the doublet's centre); N 1s at 405.52 eV in NH3 gas (as given by Jana and Herbert, 2023); C 1s at 290.84 eV in CH4 gas (as given by Wang and Chong, 2025); Al 2p3/2 at 72.7 eV from the Fermi level in aluminium (as given by Preobrajenski et al., 2021), with HSE06 made to match r²SCAN on AlCl3 gas instead. ", "known_errors": "Our lab check was on OH, water and small molecules on oxides, half of them on TiO₂. r²SCAN missed 14 measured shifts between two lines of one element in one sample by 0.30 eV on average, or 11% of their mean size (HSE06 by 0.31 eV and PBEsol by 0.29 eV), and by 1.1 at most, and had the right sign in 14 of the 14 of 0.2 eV or more. It missed 4 distances between lines of unlike elements by 0.34 eV on average, or 0.16% (HSE06 by 0.26 eV and PBEsol by 0.53 eV), and by 0.5 at most. That met our own marks. It had no case like this one, with such a species on this sort of substrate, so these values' errors may be larger. The scale of Al is set in a metallic crystal, and carries over to other materials less well. On such scales r²SCAN's binding energies of gases were off from measurements by -0.1 to +0.1 eV for Sn, -1.2 to -0.3 eV for Ti, -1.1 to -0.3 eV for Cr, +0.3 to +0.4 eV for Fe and +0.2 to +0.9 eV for Co (at most 0.3%), and no other element was tested. A distance between such a line and another element's has that error too, and shifts between like compounds should be surer. On the molecules by which we chose the PAW files, r²SCAN's shifts differed on average from those of all-electron PySCF, whose whole core relaxes, by 0.18 eV for Si (7%; 6 molecules; 0.11 eV in the final-state part alone), 0.04 eV for N (1%; 8 molecules; 0.02 eV in the final-state part alone), 0.05 eV for C (1%; 10 molecules; 0.03 eV in the final-state part alone) and 0.15 eV for Al (6%; 6 molecules; 0.09 eV in the final-state part alone). In tests on a few insulators and semiconductors, a line moved by 0.03 eV on average and 0.16 at most with the holes twice as far apart, at the same coverage (21 holes, in PBEsol); by 0.03 eV on average and 0.10 at most with a thicker slab (9 holes, in PBEsol); by 0.01 eV on average and 0.08 at most with a finer k-mesh (15 holes, in PBEsol); by 0.03 eV on average and 0.13 at most with a cutoff of 600 eV and exact projectors (9 holes, in r²SCAN). Between our thin slabs of one compound, the distance of the substrate's own lines from each other varies by up to about 0.4 eV (0.7 in SrTiO₃). No shift of a surface species from a free molecule was checked against measurements, and such a one also has the error of the face's vacuum level. The lines are for this coverage, and include the field of the species in the other cells. In three PBEsol tests outside metals, a quarter of the coverage moved a line by 0.14 to 0.37 eV, or 14 to 27% of the species' change to the vacuum level. A line also depends on its structure: bonds 0.02 Å shorter moved one molecule's Hf 4f by 0.22 eV.", "substrate": {"about": "Its own lines are of a hole on one atom near the clean slab's middle, which is only 4 Å under its outermost atoms, moved by their initial-state shifts to the mean of that element's atoms there.", "binding_energy_eV": {"Al 2p3/2": {"r²SCAN": 77.53, "HSE06": 77.4, "PBEsol": 77.48}, "N 1s": {"r²SCAN": 401.11, "HSE06": 401.12, "PBEsol": 401.35}}, "electronic_permittivity_in_the_slab's_middle_in_r²SCAN": 4.4, "change_of_the_vacuum_level_from_the_clean_face's_in_r²SCAN_eV": -1.92}, "lines": [{"line": "Si 2p3/2", "atom": "Si1", "which_is": "Si in SiMe2(NMe2)2, bonded to 2 N and 2 C", "atoms_like_it_with_itself": 1, "bond_lengths_ang": {"N": [1.82, 1.82], "C": [1.85, 1.87]}, "height_over_the_clean_face's_outermost_heavy_atom_ang": 2.9, "binding_energy_eV": {"r²SCAN": 107.54, "HSE06": 107.57, "PBEsol": 107.42}, "shifts": [{"from": "free SiMe2(NMe2)2's Si bonded to 2 N and 2 C", "eV": {"r²SCAN": 1.6, "HSE06": 1.6, "PBEsol": 1.51}, "initial-state_part_in_r²SCAN_eV": 2.76, "final-state_part_in_r²SCAN_eV": -1.16}], "in_r²SCAN": {"bader_charge_without_and_with_the_hole_e": [2.88, 2.19], "species'_gain_of_bader_electrons_with_the_hole": 0.15, "correction_for_the_hole's_images_already_included_eV": 3.96}}, {"line": "N 1s", "atom": "N2", "which_is": "N in SiMe2(NMe2)2, bonded to 2 C and Si, and to Al of the surface", "atoms_like_it_with_itself": 2, "bond_lengths_ang": {"C": [1.5, 1.5], "Si": [1.82], "surface Al": [2.12]}, "height_over_the_clean_face's_outermost_heavy_atom_ang": 2.1, "binding_energy_eV": {"r²SCAN": 405.45, "HSE06": 405.5, "PBEsol": 405.51}, "shifts": [{"from": "the substrate's own line", "eV": {"r²SCAN": 4.34, "HSE06": 4.38, "PBEsol": 4.15}, "initial-state_part_in_r²SCAN_eV": 3.74, "final-state_part_in_r²SCAN_eV": 0.6}, {"from": "free SiMe2(NMe2)2's N bonded to 2 C and Si", "eV": {"r²SCAN": 1.8, "HSE06": 1.82, "PBEsol": 1.69}, "initial-state_part_in_r²SCAN_eV": 3.21, "final-state_part_in_r²SCAN_eV": -1.41}], "in_r²SCAN": {"bader_charge_without_and_with_the_hole_e": [-1.57, -1.36], "species'_gain_of_bader_electrons_with_the_hole": 0.15, "correction_for_the_hole's_images_already_included_eV": 3.84}}, {"line": "C 1s", "atom": "C3", "which_is": "C in SiMe2(NMe2)2, bonded to 3 H and N", "atoms_like_it_with_itself": 4, "bond_lengths_ang": {"H": [1.09, 1.09, 1.09], "N": [1.5]}, "height_over_the_clean_face's_outermost_heavy_atom_ang": 2.7, "binding_energy_eV": {"r²SCAN": 291.49, "HSE06": 291.52, "PBEsol": 291.39}, "shifts": [{"from": "free SiMe2(NMe2)2's C bonded to 3 H and N", "eV": {"r²SCAN": 0.46, "HSE06": 0.47, "PBEsol": 0.37}, "initial-state_part_in_r²SCAN_eV": 1.74, "final-state_part_in_r²SCAN_eV": -1.28}], "in_r²SCAN": {"bader_charge_without_and_with_the_hole_e": [0.24, -0.81], "species'_gain_of_bader_electrons_with_the_hole": 0.14, "range_of_the_like_atoms'_initial-state_shifts_from_this_one_eV": [0.0, 0.12], "correction_for_the_hole's_images_already_included_eV": 3.89}}, {"line": "C 1s", "atom": "C4", "which_is": "C in SiMe2(NMe2)2, bonded to 3 H and Si", "atoms_like_it_with_itself": 1, "bond_lengths_ang": {"H": [1.09, 1.09, 1.09], "Si": [1.85]}, "height_over_the_clean_face's_outermost_heavy_atom_ang": 2.9, "binding_energy_eV": {"r²SCAN": 289.98, "HSE06": 290.0, "PBEsol": 289.96}, "shifts": [{"from": "free SiMe2(NMe2)2's C bonded to 3 H and Si", "eV": {"r²SCAN": 0.4, "HSE06": 0.4, "PBEsol": 0.33}, "initial-state_part_in_r²SCAN_eV": 1.59, "final-state_part_in_r²SCAN_eV": -1.19}], "in_r²SCAN": {"bader_charge_without_and_with_the_hole_e": [-0.8, -1.46], "species'_gain_of_bader_electrons_with_the_hole": 0.14, "correction_for_the_hole's_images_already_included_eV": 3.95}}, {"line": "C 1s", "atom": "C5", "which_is": "C in SiMe2(NMe2)2, bonded to 3 H and Si", "atoms_like_it_with_itself": 1, "bond_lengths_ang": {"H": [1.09, 1.09, 1.09], "Si": [1.87]}, "height_over_the_clean_face's_outermost_heavy_atom_ang": 4.7, "binding_energy_eV": {"r²SCAN": 290.81, "HSE06": 290.83, "PBEsol": 290.76}, "shifts": [{"from": "free SiMe2(NMe2)2's C bonded to 3 H and Si", "eV": {"r²SCAN": 1.23, "HSE06": 1.23, "PBEsol": 1.13}, "initial-state_part_in_r²SCAN_eV": 2.21, "final-state_part_in_r²SCAN_eV": -0.98}], "in_r²SCAN": {"bader_charge_without_and_with_the_hole_e": [-0.75, -1.41], "species'_gain_of_bader_electrons_with_the_hole": 0.15, "correction_for_the_hole's_images_already_included_eV": 4.24}}, {"line": "Al 2p3/2", "atom": "Al6", "which_is": "surface Al bonded to 3 N, and to N of the species", "atoms_like_it_with_itself": 2, "bond_lengths_ang": {"N": [1.8, 1.87, 1.89], "species N": [2.12]}, "height_over_the_clean_face's_outermost_heavy_atom_ang": 0.0, "binding_energy_eV": {"r²SCAN": 77.99, "HSE06": 77.9, "PBEsol": 77.89}, "shifts": [{"from": "the substrate's own line", "eV": {"r²SCAN": 0.46, "HSE06": 0.5, "PBEsol": 0.41}, "initial-state_part_in_r²SCAN_eV": 0.38, "final-state_part_in_r²SCAN_eV": 0.08}], "in_r²SCAN": {"bader_charge_without_and_with_the_hole_e": [2.39, 2.64], "correction_for_the_hole's_images_already_included_eV": 3.53}}], "agreement_of_the_functionals": {"shifts_whose_sign_they_agree_on": 7, "shifts_whose_sign_they_disagree_on": 0, "their_mean_span": "0.11 eV, or 8% of the shifts' mean size"}, "clean_face's_top_atoms'_binding_energies_in_r²SCAN_eV": ["N bonded to 3 Al, 0.0 Å deep: 400.17", "Al bonded to 3 N, 0.2 Å deep: 78.31", "Al bonded to 4 N, 0.8 Å deep: 77.14", "N bonded to 4 Al, 0.8 Å deep: 401.69"], "structure": {"about": "In Å, with z along the outward normal. The atoms with lines are numbered, and the rest of the species and the slab's nearest atoms follow.", "cell_ang": [[10.556, 0.0, 0.0], [-4.685, 8.773, 0.0], [0.0, 0.0, 25.0]], "atoms": ["Si1 0.00 0.00 0.00", "N2 -1.64 -0.15 -0.78", "C3 0.76 2.62 -0.15", "C4 0.91 -1.60 0.03", "C5 -0.28 0.49 1.78", "Al6 -1.83 0.20 -2.87", "H -0.84 -0.30 2.29", "H 0.69 0.56 2.29", "H -0.80 1.43 1.94", "H 1.69 -1.53 0.79", "H 1.38 -1.81 -0.93", "H 0.25 -2.43 0.29", "N 1.03 1.29 -0.77", "C 2.46 0.96 -0.45", "H -0.28 2.91 -0.31", "H 1.00 2.59 0.92", "H 1.37 3.38 -0.65", "H 2.76 0.06 -0.99", "H 2.60 0.84 0.63", "H 3.09 1.79 -0.77", "C -2.60 0.83 -0.16", "C -2.17 -1.51 -0.47", "H -2.25 1.85 -0.30", "H -2.72 0.60 0.90", "H -3.56 0.75 -0.67", "H -1.61 -2.26 -1.02", "H -3.22 -1.55 -0.77", "H -2.14 -1.70 0.61", "N -2.69 1.78 -2.91", "N -0.14 0.29 -3.66", "N -2.85 -1.16 -3.69", "Al 0.87 1.64 -2.86", "N -8.14 -1.21 -2.88", "N -10.88 -2.66 -2.87", "N 0.04 3.24 -2.91", "Al -12.54 -2.85 -3.65", "Al -4.59 -1.25 -3.12", "Al -7.07 0.08 -3.65", "Al -12.82 -5.64 -3.12", "Al -9.81 -1.38 -3.66", "N -5.42 0.29 -2.86", "Al -1.58 2.98 -3.69", "Al -4.31 1.53 -3.66", "N -13.63 -4.10 -2.86", "N -13.86 -7.04 -3.68", "Al -7.31 -2.75 -3.14", "Al -0.43 0.83 -5.50", "Al -3.14 -0.62 -5.53", "Al 1.15 4.45 -3.66", "Al -10.06 -4.20 -3.13", "N -1.32 2.49 -5.54", "N -4.06 1.03 -5.52"]}, "run_times": ["the ground state of a slab in VASP, in PBEsol and then r²SCAN and then HSE06, with its answer to a field (123 atoms): 1,036 s on 16 vCPUs (AMD EPYC).", "a core hole of a slab in VASP, in PBEsol and then r²SCAN and then HSE06, 6 runs (123 atoms): 306 to 502 s each on 16 vCPUs (AMD EPYC, Intel Xeon)."]}